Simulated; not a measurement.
{"formula": "ScMgNi", "space_group": "I4mm", "property": "relaxed structure and formation energy", "method": {"name": "r²SCAN", "program": "dft", "known_error": "On alloys and other crystals with few anions or none in our tests, it missed measured formation enthalpies by 0.05 eV per atom and volumes by 1.5% on average. Its competing phases and elements may have used any of our builds. Put on one zero, their energies agreed within 0.13 meV per atom in nine of ten, but about one magnetic run in fifty ended in another state."}, "notes": ["A learned potential took the relaxation's first steps, and DFT finished it. No distortion of lower symmetry was looked for, except any that an order of spins or orbitals brings, so the crystal may be unstable against one.", "The hull is built from a list of measured and predicted phases of these elements, in the same method. Most of those were relaxed by a learned potential and then loosely by DFT, which in a few left the potential's cell as it was.", "In our tests the cohesive energies of 22 transition metals missed by 0.4 eV per atom on average, and a compound carries its elements' errors in proportion.", "The states at the Fermi level are averaged over about 0.1 eV.", "The formation energy is relative to hcp Sc (ferromagnetic in r²SCAN, unlike the real metal; the moments lower that metal by about 40 meV per Sc atom), hcp Mg and ferromagnetic fcc Ni."], "values": {"formation_energy_eV_per_atom": -0.225, "energy_above_hull_meV_per_atom": 92, "cohesive_energy_eV_per_atom": 3.69, "band_gap_eV": 0.0, "states_at_fermi_level_per_eV_per_atom": 0.56, "unenhanced_sommerfeld_coefficient_mJ_per_K2_per_mol_of_atoms": 1.32, "density_g_per_cm3": 3.96, "volume_Å3_per_atom": 17.88, "magnetic_order": "none", "dimensions_of_bonding": 3, "is_polar": true, "nearest_neighbours_Å": {"Sc–Ni": 2.63, "Mg–Ni": 2.72}, "neighbours": {"Sc": "4 Ni at 2.63 Å, 5 Mg (1 at 2.97 and 4 at 3.30 Å) and 4 Sc at 3.15 Å", "Mg": "4 Ni at 2.72 Å, 5 Sc (1 at 2.97 and 4 at 3.30 Å) and 4 Mg at 3.15 Å", "Ni": "4 Sc at 2.63 Å and 4 Mg at 2.72 Å"}, "shortest_distances_of_other_pairs_Å": {"Ni–Ni": 3.15}, "lowest_mixture_of_other_formulas": [{"formula": "Sc2Mg3Ni2", "space_group": "Cmmm", "share_of_atoms": 0.778, "formation_energy_eV_per_atom": -0.274, "structure_is_by_analogy": true}, {"formula": "ScNi", "space_group": "Pm-3m", "share_of_atoms": 0.222, "formation_energy_eV_per_atom": -0.466, "structure_is_from": "the Materials Project"}], "energy_above_that_mixture_meV_per_atom": 92}, "structure": {"cell": {"a": 3.149, "c": 10.82}, "sites": [["Sc", "2a", 0, 0, 0], ["Mg", "2a", 0, 0, 0.2744], ["Ni", "2a", 0, 0, 0.6298]], "relaxed_in": "r²SCAN", "before_relaxation": {"source": "a calculated one from the Alexandria database", "space_group": "I4mm", "cell": {"a": 3.235, "c": 10.331}, "sites": [["Sc", "2a", 0, 0, 0], ["Mg", "2a", 0, 0, 0.2802], ["Ni", "2a", 0, 0, 0.6303]]}}, "notes_on_the_results": {"notes": ["Another structure of this formula, one from Alexandria in space group Cmcm, lies 86 meV per atom below the crystal. That structure has a formation energy of −0.311 eV per atom and 18.6 Å³ per atom, and is listed with 6 atoms in its primitive cell. On its own mesh of k-points, that structure's gap is zero in r²SCAN.", "No lower state came from starting with parallel or opposed spins. The first, coarse run had moments, which died in the relaxation."]}, "run_times": {"relaxation_and_ground_state": ["The learned potential PET-OMat, first guess at the structure, which DFT may not use (3 atoms): 9 s on 4 vCPUs (Intel Xeon).", "r²SCAN single point, 8 runs: from 3 s (3 atoms, 147 k-points, spin-polarised) to 12 s (6 atoms, 288 k-points, spin-polarised, light settings) on 4 vCPUs (AMD EPYC), summing to 47 s.", "r²SCAN relaxation, 2 runs (3 atoms, 800 k-points, spin-polarised, 8 steps): 12 s each on 4 vCPUs (AMD EPYC).", "r²SCAN relaxation (3 atoms, 3,969 k-points, 6 steps): 15 s on 16 vCPUs (Intel Xeon).", "r²SCAN single point with band energies (3 atoms, 800 k-points, bands at 346 k-points): 7 s on 4 vCPUs (AMD EPYC).", "Together these used 9.8 vCPU-minutes."]}}